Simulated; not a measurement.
{"formula": "Cs2Pa2NpSe6", "space_group": "C2/m", "property": "altermagnetism and spin splitting", "method": {"name": "r²SCAN+rVV10", "program": "dft", "known_error": "Its classing of a given order agreed with a second analysis for all 137 antiferromagnets in our tests, so it is as sure as the calculated order and structure."}, "notes": ["These values belong to the calculated collinear order, which may well not be the real one, and another order would have others.", "In the calculated order, spins are parallel out to 4.22 Å, and opposed in all of the Np–Pa pairs at 4.25 Å and in none of the Pa–Pa pairs at 4.30 Å. The real crystal's pattern can be another.", "The values leave out spin–orbit coupling.", "The remaining notes are on the crystal's structure and ground state.", "Few compounds of Pa have been made, so a missing competing phase is likelier than usual.", "A partly filled 5f shell has several states in r²SCAN, and a calculation can end in one that is up to 0.1 eV per atom above the lowest, with another gap and another ranking of the magnetic orders.", "The moments on protactinium and neptunium are the spins alone, without the orbital moment, which opposes the spin and is usually as large or larger. The real moments on protactinium and neptunium, and their order, may be quite different, or they may vanish.", "r²SCAN puts the filled 5f levels of protactinium and neptunium too high and the empty ones too low, which can close a gap.", "r²SCAN+rVV10 can give a metal moments that are too large, or that the real one lacks, and can choose the wrong order."], "caution": "The crystal's structure or ground state is in some doubt; see the notes after the results.", "structure": {"cell": {"a": 7.33, "b": 12.78, "c": 8.827, "beta": 106.07}, "sites": [["Cs", "4g", 0, 0.1648, 0], ["Pa", "4h", 0, 0.3316, 0.5], ["Np", "2c", 0, 0, 0.5], ["Se", "4i", 0.2784, 0, 0.3139], ["Se", "8j", 0.2322, 0.168, 0.6884]], "relaxed_in": "r²SCAN+rVV10", "starting_structure": "a calculated one from the Alexandria database"}, "values": {"is_altermagnet": false, "largest_spin_moment_within_a_sphere_μB": 3.69}, "ground_state": {"method": "r²SCAN+rVV10", "program": "dft", "energy_above_hull_meV_per_atom": 38, "magnetic_order": "antiferromagnetic", "kind_of_order_is_decided_in_this_method": false}, "notes_on_the_results": {"notes": ["It isn't an altermagnet, since a translation takes one spin's atoms to the other's, which makes the two spins' bands the same at every k-point. None of the orders that were searched is one.", "The remaining notes are on the crystal's structure and ground state.", "The magnetic order is undecided, since the lowest states are too close to rank with confidence.", "Spin–orbit coupling takes the ground state's density of states at the Fermi level from 0.28 to 0.39 per eV per atom."]}}